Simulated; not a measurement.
{"formula": "Tl3CeSb2Te6", "space_group": "C2/m", "property": "Bader charges", "method": {"name": "r²SCAN+rVV10, with Bader's analysis of the density", "program": "our DFT code", "known_error": "In our tests on over 100 crystals, our DFT code's and VASP's mean charges of an element differed by 0.01 e in the median, and by about 0.3 e at most, in perchlorates, where our DFT code's match a calculation with all the electrons."}, "notes": ["A Bader charge is not an oxidation state: in a salt it's usually smaller, and in an alloy it also counts how the atoms share the space.", "Our own script averages the atoms' charges, and gives any maximum of the density on a bond between two like atoms of a non-metal or metalloid to those atoms.", "The values leave out spin–orbit coupling.", "The remaining notes are on the crystal's structure and ground state.", "r²SCAN leaves the 4f electron of trivalent Ce at the Fermi level, which can make an insulator a metal. A partly filled 4f shell has several states in r²SCAN, and a calculation can end in one that is up to 0.1 eV per atom above the lowest.", "The ground state's band edges weren't searched for again with spin–orbit coupling, so its gap with that may be too wide. The ground state's two gaps alone don't show whether spin–orbit coupling has inverted the bands.", "Beside the open 4f shell of trivalent Ce, Eu or Yb, the gap in r²SCAN+rVV10 usually opens at the 4f levels, and was 4 to 8 times too narrow in our tests on five oxides.", "With spin–orbit coupling a gap in r²SCAN+rVV10 is usually too narrow, unless the bands are inverted, so it needn't be nearer the real one than the gap without.", "r²SCAN+rVV10 can choose the wrong magnetic order, or give one to a crystal that really has none."], "values": {"mean_charges_e": {"Tl": 0.45, "Ce": 1.67, "Sb": 0.68, "Te": -0.73}, "mean_basin_volumes_Å3": {"Tl": 32.0, "Ce": 23.2, "Sb": 25.7, "Te": 40.8}}, "structure": {"cell": {"a": 7.811, "b": 13.485, "c": 8.298, "beta": 108.18}, "sites": [["Tl", "2a", 0, 0, 0], ["Tl", "4g", 0, 0.3382, 0], ["Ce", "2d", 0, 0.5, 0.5], ["Sb", "4h", 0, 0.1666, 0.5], ["Te", "4i", 0.2277, 0, 0.716], ["Te", "8j", 0.2463, 0.3284, 0.7218]], "relaxed_in": "r²SCAN+rVV10", "starting_structure": "a calculated one from the Alexandria database"}, "ground_state": {"method": "r²SCAN+rVV10", "program": "our DFT code", "energy_above_hull_meV_per_atom": 13, "magnetic_order": "antiferromagnetic"}, "run_times": {"this_property": ["Our DFT code, r²SCAN+rVV10 single point with Bader charges (24 atoms, 64 k-points, spin-polarised): 23 min on 16 vCPUs (Intel Xeon)."]}}